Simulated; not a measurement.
{"formula": "SrAgAs", "space_group": "P6_3/mmc", "property": "phonon spectrum", "method": {"name": "harmonic phonons by finite displacements in r²SCAN", "program": "The DFT code for the forces and phonopy 4.13 for the interpolation, with our own scripts for the force constants and sums", "known_error": "In our tests of r²SCAN on insulators without moments, the highest optical frequency at Γ, without any longitudinal shift, was typically 1.3% from the measured one (91 crystals) and the entropy at 298 K 1.2% (62), with nine in ten within about 6 and 4%, but one soft polar mode was 30% too low."}, "notes": ["The force constants are from frozen waves at 8 distinct wavevectors, on a superlattice that is at least 16 Å across.", "The sums over the modes are given whether or not the crystal survives to each temperature, and leave out anharmonicity and thermal expansion.", "An instability between the calculated wavevectors could be missed, as could a weak one to a uniform strain.", "The Debye temperature is that of a Debye spectrum with the same mean frequency, and can lie far from the usual one, which rests on the sound waves.", "The dispersion's lines are in the reciprocal axes of the conventional cell, and run from Γ up to the wave that doubles the primitive cell. A point with * is interpolated, which is least sure for the lowest branches, and can make a real mode imaginary. Without the LO–TO splitting, its longitudinal modes may be too low at ζ = 0, and any interpolated point is less sure."], "caution": "Some of these results are doubtful; see the notes after them.", "structure": {"cell": {"a": 4.537, "c": 8.379}, "sites": [["Sr", "2a", 0, 0, 0], ["Ag", "2c", "1/3", "2/3", 0.25], ["As", "2d", "1/3", "2/3", 0.75]], "relaxed_in": "r²SCAN", "starting_structure": "a measured one from the Crystallography Open Database"}, "values": {"has_imaginary_modes": false, "highest_frequency_cm-1": 207, "optical_frequencies_at_gamma_cm-1": [60, 66, 66, 74, 88, 88, 106, 107, 107, 118, 159, 171, 171, 176, 176], "frequencies_at_zone_boundary_cm-1": {"A": [42, 42, 42, 42, 58, 58, 88, 88, 101, 101, 101, 101, 161, 161, 174, 174, 174, 174], "M": [49, 61, 67, 75, 80, 81, 93, 94, 95, 101, 115, 120, 120, 141, 189, 189, 190, 193], "L": [64, 64, 64, 64, 79, 79, 94, 94, 96, 96, 116, 116, 132, 132, 188, 188, 192, 192]}, "dispersion_cm-1": {"(ζ, 0, 0)": {"ζ = 0": [0, 0, 0, 60, 66, 66, 74, 88, 88, 106, 107, 107, 118, 159, 171, 171, 176, 176], "ζ = 1/8*": [23, 25, 48, 62, 67, 67, 74, 89, 96, 105, 106, 112, 116, 151, 175, 179, 179, 182], "ζ = 1/4": [44, 45, 58, 68, 68, 85, 88, 91, 99, 102, 109, 112, 117, 138, 183, 186, 186, 196], "ζ = 3/8*": [50, 57, 66, 68, 73, 91, 92, 93, 98, 105, 108, 118, 123, 134, 188, 188, 192, 196], "ζ = 1/2": [49, 61, 67, 75, 80, 81, 93, 94, 95, 101, 115, 120, 120, 141, 189, 189, 190, 193]}, "(ζ, ζ, 0)": {"ζ = 0": [0, 0, 0, 60, 66, 66, 74, 88, 88, 106, 107, 107, 118, 159, 171, 171, 176, 176], "ζ = 1/6*": [50, 55, 56, 67, 72, 83, 94, 96, 97, 106, 110, 111, 117, 134, 184, 184, 190, 199], "ζ = 1/4": [55, 64, 69, 72, 75, 87, 89, 99, 103, 105, 112, 116, 128, 130, 179, 180, 201, 204], "ζ = 1/3*": [60, 60, 71, 75, 82, 82, 94, 94, 96, 112, 112, 117, 132, 132, 175, 175, 205, 207], "ζ = 1/2": [49, 61, 67, 75, 80, 81, 93, 94, 95, 101, 115, 120, 120, 141, 189, 189, 190, 193]}, "(0, 0, ζ)": {"ζ = 0": [0, 0, 0, 60, 66, 66, 74, 88, 88, 106, 107, 107, 118, 159, 171, 171, 176, 176], "ζ = 1/8*": [11, 11, 19, 64, 64, 65, 73, 90, 90, 104, 107, 107, 122, 161, 171, 171, 176, 176], "ζ = 1/4*": [22, 22, 36, 58, 58, 71, 74, 93, 93, 98, 106, 106, 134, 165, 172, 172, 175, 175], "ζ = 3/8*": [32, 32, 49, 50, 50, 66, 82, 93, 97, 97, 104, 104, 149, 166, 173, 173, 175, 175], "ζ = 1/2": [42, 42, 42, 42, 58, 58, 88, 88, 101, 101, 101, 101, 161, 161, 174, 174, 174, 174]}}, "density_of_states": {"bin_width_cm-1": 20, "percent_of_modes": [0, 1, 10, 18, 19, 20, 9, 1, 4, 16, 3]}, "mean_frequency_cm-1": 112, "mean_frequency_by_element_cm-1": {"Sr": 104, "Ag": 95, "As": 137}, "debye_temperature_of_the_mean_frequency_K": 215, "widest_gap_cm-1": 0, "zero_point_energy_meV_per_atom": 20.8, "vibrational_free_energy_meV_per_atom": {"50 K": 20, "100 K": 13, "200 K": -14, "298 K": -53, "600 K": -217, "1000 K": -495}, "vibrational_entropy_J_per_K_mol_atoms": {"50 K": 6.8, "100 K": 18.1, "200 K": 33.3, "298 K": 42.9, "600 K": 60.0, "1000 K": 72.7}, "isochoric_heat_capacity_J_per_K_mol_atoms": {"50 K": 12.2, "100 K": 19.9, "200 K": 23.5, "298 K": 24.2, "600 K": 24.8, "1000 K": 24.9}, "isochoric_specific_heat_at_298_K_J_per_g_K": 0.269, "mean_on_site_force_constant_N_per_m": {"Sr": 59, "Ag": 70, "As": 96}, "rms_displacement_along_one_axis_at_298_K_Å": {"Sr": 0.103, "Ag": 0.112, "As": 0.102}, "rms_displacement_along_one_axis_at_0_K_Å": {"Sr": 0.045, "Ag": 0.044, "As": 0.045}, "rms_displacement_by_axis_at_298_K_Å": {"Sr": {"c": 0.099, "perpendicular to c": 0.106}, "Ag": {"c": 0.131, "perpendicular to c": 0.101}, "As": {"c": 0.128, "perpendicular to c": 0.086}}}, "measured": ["Measured: Debye temperature 220 K (single crystal, calorimetric, low-temperature Cp/T fit with T^3 and T^5 terms)."], "ground_state": {"method": "r²SCAN", "program": "dft", "energy_above_hull_meV_per_atom": 0, "magnetic_order": "none"}, "notes_on_the_results": {"notes": ["With so small a gap the electrons are smeared by 0.15 eV, as a metal's are, which can put some of them across it.", "The band gap in r²SCAN is too small for Born charges, so the LO–TO splitting is left out near Γ, and the top of each band of modes may be too low. So may the highest frequency, and any gap between the bands may be too wide or not be real.", "The zone's boundary is listed only where a wave doubles the cell. The softest mode there has 45% of its kinetic energy on Ag, 28% on Sr and 27% on As, and moves the atoms mostly perpendicular to c.", "The spectrum has no gap wider than 6 cm⁻¹.", "The remaining notes are on the crystal's structure and ground state.", "Learned potentials relaxed some other structures of this formula and put them higher, and DFT didn't calculate them, so one may still be lower.", "In r²SCAN, a gap as narrow as this crystal's is often half the real one, or less."]}, "run_times": {"this_property": ["r²SCAN single point (6 atoms, 864 k-points): 21 s on 4 vCPUs (AMD EPYC).", "r²SCAN single point, 8 runs: from 29 s (6 atoms, 864 k-points) to 51 s (12 atoms, 432 k-points) on 16 vCPUs (AMD EPYC), summing to 4.7 min.", "r²SCAN single point, 19 runs: from 49 s (12 atoms, 432 k-points) to 4.0 min (24 atoms, 216 k-points) on 16 vCPUs (AMD EPYC), summing to 48 min.", "phonopy, phonon spectrum and thermal properties from given force constants (6 atoms): 2 s on 4 vCPUs (Intel Xeon).", "phonopy, phonon density of states from given force constants (6 atoms): 2 s on 4 vCPUs (Intel Xeon).", "phonopy, phonon dispersion from given force constants (6 atoms): 2 s on 4 vCPUs (Intel Xeon).", "Together these used 14 vCPU-hours."]}}